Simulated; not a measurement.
{"film": "amorphous InGaZnO₄", "defect": "an oxygen vacancy", "method": "Plane-wave PAW DFT in VASP 6.6.1, with the potentials In_d, Ga_d_GW, Zn, O and H, at 450 eV, in a periodic amorphous cell of about 72 metal atoms, made self-consistent at the one k-point (¼, ¼, ¼). Each run begins with a rough one in PBEsol, which in a charged cell gives a BRMIX warning, as it starts from neutral atoms. Every run is a single point at a structure that r²SCAN relaxed in our DFT code, in a cell that a learned potential had quenched. A defect's structure is a minimum from a search about one site. It needn't be the lowest there, nor its charge the stable one. The cell has one defect for about 100 O, and a uniform background cancels any charge. Its O are matched to the perfect film's by the least movement, which also names any vacant site, and a distance from the defect is from the nearest of that site and its H. r²SCAN and LAK are meta-GGAs, and HSE06 is a screened hybrid. A shift is a core electron's binding energy, as XPS sees it, less its element's mean in the perfect cell. An initial-state shift has no hole, and is that of the depth of r²SCAN's 1s level, for the metals too. A shift with the hole comes from the cost in total energy of taking an electron from one atom's O 1s, In 3d, Ga 2p or Zn 2p shell and out of the cell, while the valence electrons relax, without spin, and the atoms and the other core electrons are held. That cost less the 1s level's depth is set against its mean over eight O, or two atoms of that metal, drawn at random from the perfect cell, and the difference is added to the initial-state shift. A defect's cell is aligned with the perfect one on the levels of the half of the atoms that lie furthest from the defect. The atoms described are any hydroxyl's O, the nearest metal to any H on metal and, where electrons are trapped, the nearby metal or pair of metals whose spheres gain most s electrons in r²SCAN. Beside an H, those must also match the metals that hold the electrons in our DFT code. If that leaves no O or no metal, the most changed one is added, which is that within 4 Å whose 1s level the defect moves most, up or down. In, Ga and Zn count as bonded to O within 2.65, 2.35 and 2.5 Å, and to H within 2.45, 2.2 and 2.25, and H to O within 1.3.", "film's_making": "The film is modelled by 8 cubic, periodic and stoichiometric cells of 168 atoms, with no surface and no hydrogen of their own. A learned potential cooled each from a melt, at 10 K/ps from 1,900 to 700 K, at no pressure. r²SCAN relaxed the cells to zero pressure, though a cube keeps a shear stress of about 1 GPa, and aged them: it put a vacancy (neutral, and +2) or a proton at each O, or a hydride beside each metal atom, relaxed, undid that and relaxed again, and kept any form that was over 0.04 eV lower with no O–O or metal–metal bond. A wider search can still find lower ones. A sputtered or ALD film isn't made so, and its structure may differ.", "known_errors": "An initial-state shift can have the wrong sign beside a defect: in our first 450 or so defects, r²SCAN's hole added 0.4 to 1.0 eV at a hydroxyl, and took 0.3 to 1.0 eV from a metal with trapped electrons, 0.2 ± 0.1 from a hydride's metal and 0.1 ± 0.2 from an O beside a vacancy. Beside a charged defect that was alone, with no free carriers, the shifts would be roughly 0.2 eV higher for each positive charge and lower for each negative one, which can be 100% of them, and that isn't added. The few drawn atoms leave the zero of the shifts with a hole unsure by about 0.04 eV, or 8% of a shift of 0.5 eV. In five defects' cells, a cutoff of 600 eV or four k-points moved r²SCAN's shifts by at most 0.01 eV, or 2% of their mean size. Between gases, such shifts were within about 5% of those of PySCF with all electrons, though each metal had only two or three gases. No larger cell was tried, and no second code has repeated a film.", "lab_check": "Against hydroxyls' measured O 1s shifts in eight crystalline hydroxides and oxyhydroxides, r²SCAN's were 14% (0.16 eV) off on average, mostly too small, which passes our bar of 25%. LAK's and HSE06's were 12% off. In amorphous InGaZnO₄, ZnGa₂O₄ and ZnAl₂O₄, seven separations of O 1s from a metal's line, less the same in that metal's own oxide, were 92% (0.23 eV) off in r²SCAN, which misses that bar, though the sources themselves scatter by 0.1 to 0.3 eV. The shifts of metal–metal bonds in GaSe and InSe had the right sign and were 33% too small, but are too few for a test. No shift at a vacancy or a hydride was checked.", "series": "XPS shifts: oxygen vacancies in amorphous InGaZnO₄", "cell": {"name": "cell 1, site 162", "atoms_with_no_defect": "In24 Ga24 Zn24 O96", "side_Å": 12.93, "film's_density_g/cm³": 5.84}, "charge": "0", "metals_about_the_vacant_site_in_the_perfect_film": "In2Zn", "atoms_within_4_Å_of_the_defect_or_described_below,_by_their_numbers_in_this_cell,_xyz_in_Å": "the vacant site: 0.00 0.00 0.00; In 1: -0.61 1.29 -1.02; In 9: 0.57 -1.13 -1.22; O 121: -1.92 1.32 0.67; O 147: 0.46 2.69 0.25; O 116: -0.18 -2.81 -0.19; Zn 52: -1.92 0.15 2.16; O 107: -1.42 -1.75 2.34; O 134: 2.06 0.14 -2.54; O 161: 2.45 -2.19 -0.68; Zn 63: -0.84 2.91 1.63; O 79: -2.53 1.16 -2.15; Ga 24: -1.33 -3.16 1.15; O 104: 0.10 2.83 -2.38; O 152: 0.38 -1.95 -3.14; O 126: -0.95 1.48 3.31; O 139: 1.05 -0.62 3.62; Zn 55: 1.44 -3.61 0.47; Zn 56: -3.52 1.74 -0.30; O 93: -2.73 -1.81 -2.18", "about_this_form": ["The perfect film here is a lower form of the cell, to which the search for this defect led, though the drawn atoms are the first form's."], "atoms": [{"line": "O 1s of atom 126", "is": "the most changed O within 4 Å", "neighbours_(and_how_many_O_each_metal_has)": "Ga at 1.85 Å (4 O), Zn at 2.01 Å (4 O), Ga at 2.09 Å (5 O), Zn at 2.21 Å (5 O)", "from_the_defect_Å": 3.75, "in_the_perfect_film": "Ga at 1.80 Å (4 O), Zn at 1.99 Å (4 O), Zn at 2.04 Å (5 O)", "moved_from_there_Å": 0.46, "initial-state_shift_in_r²SCAN_eV": 0.07, "of_which_the_change_from_the_perfect_film_eV": 0.62, "shift_with_the_hole_eV": {"r²SCAN": 0.11, "LAK": 0.09, "HSE06": 0.09}}, {"line": "In 3d of atom 9", "is": "a metal with a share of the trapped electrons", "neighbours": "O at 2.10, 2.11, 2.23 and 2.36 Å; nearest metal In at 2.70 Å", "from_the_defect_Å": 1.76, "in_the_perfect_film": "O at 1.98, 2.05, 2.09, 2.15 and 2.27 Å; nearest metal Zn at 3.04 Å", "moved_from_there_Å": 0.3, "s_electrons_gained_in_r²SCAN": 0.12, "initial-state_shift_in_r²SCAN_eV": -0.11, "of_which_the_change_from_the_perfect_film_eV": 0.32, "shift_with_the_hole_eV": {"r²SCAN": -0.47, "LAK": -0.51, "HSE06": -0.54}}, {"line": "In 3d of atom 1", "is": "a metal with a share of the trapped electrons", "neighbours": "O at 2.14, 2.17, 2.18 and 2.23 Å; nearest metal In at 2.70 Å", "from_the_defect_Å": 1.75, "in_the_perfect_film": "O at 2.06, 2.09, 2.12, 2.13 and 2.14 Å; nearest metal Zn at 2.98 Å", "moved_from_there_Å": 0.39, "s_electrons_gained_in_r²SCAN": 0.08, "initial-state_shift_in_r²SCAN_eV": -0.3, "of_which_the_change_from_the_perfect_film_eV": 0.47, "shift_with_the_hole_eV": {"r²SCAN": -0.68, "LAK": -0.74, "HSE06": -0.78}}], "other_atoms_within_4_Å": {"columns": "the atom (and its neighbours), its distance from the defect in Å, its initial-state shift in r²SCAN, and the change in that from the perfect film, in eV", "rows": ["O 121 (InZn3) 2.42 -0.57 0.45", "O 147 (InGaZn) 2.74 -0.72 0.23", "O 116 (InGaZn) 2.82 -0.51 0.02", "Zn 52 (4 O) 2.89 0.13 0.48", "O 107 (Ga2Zn) 3.25 0.57 -0.05", "O 134 (In2GaZn) 3.27 -0.06 -0.36", "O 161 (In2GaZn) 3.36 0.41 -0.17", "Zn 63 (5 O) 3.44 -0.68 0.49", "O 79 (In3Zn) 3.51 -0.21 0.01", "Ga 24 (4 O) 3.62 -0.05 0.03", "O 104 (In2GaZn) 3.70 -0.42 -0.06", "O 152 (In2Ga) 3.72 -0.32 -0.32", "O 139 (Ga3) 3.82 0.86 0.14", "Zn 55 (4 O) 3.92 -0.09 -0.11", "Zn 56 (5 O) 3.94 -0.26 0.03", "O 93 (In2Ga) 3.94 0.01 0.08"]}, "initial-state_shifts_in_r²SCAN_of_the_cell's_95_O": {"mean_change_from_the_perfect_film_of_the_12_within_4_Å_eV": 0.05, "greatest_eV": {"here": 0.93, "at_the_same_sites_in_the_perfect_film": 0.94}, "number_over_+0.8_eV": {"here": 3, "at_the_same_sites_in_the_perfect_film": 2}}, "mean_seconds_for_one_hole_on_16_vCPUs,_with_the_last_two_starting_from_r²SCAN's_orbitals": {"the start in PBEsol": 321, "r²SCAN": 484, "LAK": 595, "HSE06": 3020}, "run_times": ["r²SCAN ground state, with core levels and field gradients, in VASP, 2 runs (167 to 168 atoms): 532 to 663 s each on 16 vCPUs (Intel Xeon).", "single points with a core hole in r²SCAN, then LAK, then HSE06, in VASP, 3 runs (167 atoms): 3,950 to 5,353 s each on 16 vCPUs (AMD EPYC).", "LAK ground state, with core levels and field gradients, in VASP (167 atoms): 586 s on 16 vCPUs (Intel Xeon).", "HSE06 ground state, with core levels and field gradients, in VASP (167 atoms): 3,343 s on 16 vCPUs (AMD EPYC)."]}